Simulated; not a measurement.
{"formula": "CsCaCuF6", "space_group": "Imma", "property": "electric field gradients and quadrupole couplings", "method": {"name": "r²SCAN", "program": "dft", "known_error": "In our tests on 74 crystals, none a known magnet or with a U, 83 quadrupole couplings lay typically 10% from the measured ones, but small ones can be far off, and in four salts with nearly degenerate d orbitals Fe's Mössbauer splittings were mostly 1.6 to 3 times too large."}, "notes": ["The gradients are for atoms at rest. Vzz is the tensor's principal value of largest size. A coupling is the size of eQVzz/h, for the isotope's tabulated quadrupole moment Q (Stone, IAEA, INDC(NDS)-0833, 2021). A site's number counts its element's sites in the structure's order.", "The gradients are those of the magnetic state, whose order, uneven filling of the orbitals or slight distortion can give a site a gradient or an asymmetry that the structure's symmetry forbids. Where it makes a site's atoms differ, the largest is given. An NQR line leaves out the hyperfine field of that order, which would split it.", "The remaining notes are on the crystal's structure and ground state.", "r²SCAN can choose the wrong magnetic order, or give one to a crystal that really has none."], "caution": "Some of these results are doubtful; see the notes after them.", "structure": {"cell": {"a": 7.486, "b": 7.795, "c": 10.149}, "sites": [["Cs", "4e", 0, 0.25, 0.6026], ["Ca", "4a", 0, 0, 0], ["Cu", "4c", 0.25, 0.25, 0.25], ["F", "4e", 0, 0.25, 0.2358], ["F", "4e", 0, 0.25, 0.8996], ["F", "16j", 0.2517, 0.0799, 0.1191]], "relaxed_in": "r²SCAN", "starting_structure": "a calculated one from the Alexandria database"}, "values": {"sites": {"Cs": {"Vzz_1e21_V_per_m2": 2.07, "asymmetry": 0.9, "isotope": "133Cs", "quadrupole_coupling_size_MHz": 0.172, "highest_NQR_line_MHz": 0.034}, "Ca": {"Vzz_1e21_V_per_m2": 4.39, "asymmetry": 0.71, "isotope": "43Ca", "quadrupole_coupling_size_MHz": 4.33, "highest_NQR_line_MHz": 0.878}, "Cu": {"Vzz_1e21_V_per_m2": 5.55, "asymmetry": 0.01, "Vzz_axis": "along a (towards a neighbouring F)", "isotope": "63Cu", "quadrupole_coupling_size_MHz": 29.5, "highest_NQR_line_MHz": 14.8}, "F1": {"Vzz_1e21_V_per_m2": 20.7, "asymmetry": 0.06}, "F2": {"Vzz_1e21_V_per_m2": 0.64, "asymmetry": 0.98}, "F3": {"Vzz_1e21_V_per_m2": 12.9, "asymmetry": 0.17}}}, "ground_state": {"method": "r²SCAN", "program": "dft", "energy_above_hull_meV_per_atom": 5, "magnetic_order": "antiferromagnetic"}, "notes_on_the_results": {"notes": ["Among the atoms of Cu, Vzz lies along 2 different directions.", "By Löwdin's projections, Cu's d orbitals hold 8.78 electrons, and dxy + dx²−y² − (dxz + dyz)/2 − dz² is +0.05, with z along the axis of Vzz. These counts move charge from anions to cations, so they compare only between sites with like neighbours, and to about 0.03 electron. A positive imbalance makes Vzz more positive, but uneven p orbitals, which aren't counted, often outweigh it.", "Where the asymmetry is near 1, Vzz's sign and axis say little.", "The remaining notes are on the crystal's structure and ground state.", "Without a U, the gap in r²SCAN of a compound with moments on an open d shell can be several times too narrow."]}, "run_times": {"this_property": ["r²SCAN single point with electric field gradients (18 atoms, 5×5×5 k-mesh, spin-polarised): 41 s on 16 vCPUs (Intel Xeon).", "r²SCAN single point (18 atoms, 5×5×5 k-mesh, spin-polarised): 38 s on 16 vCPUs (Intel Xeon).", "Together these used 21 vCPU-minutes."]}}